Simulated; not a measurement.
{"formula": "Fe7Co", "space_group": "P2/m", "property": "plasma frequency and Fermi velocity", "method": {"name": "r²SCAN", "program": "The DFT code and BoltzTraP2 26.3.1", "known_error": "In our tests on 28 metals, its plasma frequencies missed the measured ones by 13% in the median and were mostly too high, most of all in the magnets Fe and FeSn, at 1.7 and 2.6 times the measured."}, "notes": ["BoltzTraP2 interpolated the bands from 13338 irreducible k-points. The sums over the Fermi surface are at 300 K, without spin–orbit coupling. The plasma frequency is Drude's, unscreened. All electrons are taken to have one mean free path λ, which isn't calculated. Correlations that make electrons heavier are left out.", "These are the figures of the magnetic order that is given, and can change much with that order.", "The remaining notes are on the crystal's structure and ground state.", "r²SCAN puts the magnetic metals Cr, Fe and Co too low in energy beside many of their compounds, so one that has been made can seem unstable, most of all where that element is among its competing phases.", "r²SCAN can give a metal moments that are too large, or that the real one lacks, and can choose the wrong order."], "caution": "The crystal's structure or ground state is in some doubt; see the notes after the results.", "values": {"plasma_frequency_eV": 6.22, "rms_fermi_velocity_1e5_m_per_s": 5.24, "resistivity_times_mean_free_path_1e-16_ohm_m2": 8.84, "lowest_plasma_frequency_eV": 6.16, "highest_plasma_frequency_eV": 6.32, "resistivity_times_mean_free_path_along_best_axis_1e-16_ohm_m2": 8.33, "resistivity_times_mean_free_path_along_worst_axis_1e-16_ohm_m2": 9.32, "spin_polarisation_of_current_percent": 56}, "structure": {"cell": {"a": 2.481, "b": 8.028, "c": 4.725, "beta": 100.11}, "sites": [["Fe", "1a", 0, 0, 0], ["Fe", "1b", 0, 0.5, 0], ["Fe", "1g", 0.5, 0, 0.5], ["Fe", "4o", 0.2559, 0.2518, 0.7493], ["Co", "1h", 0.5, 0.5, 0.5]], "relaxed_in": "r²SCAN", "starting_structure": "a calculated one from the Alexandria database"}, "ground_state": {"method": "r²SCAN", "program": "dft", "energy_above_hull_meV_per_atom": 17, "magnetic_order": "ferromagnetic"}, "notes_on_the_results": {"notes": ["The plasma frequency is 6.32 eV at 25° from a, 6.17 along b and 6.16 at 6° from [101], with a root mean square of 6.22.", "The resistivity times λ is 8.33 × 10⁻¹⁶ Ω m² at 3° from [10−1], 8.93 at 28° from the normal to the bc plane and 9.32 along b, with a harmonic mean of 8.84.", "The mean plasma frequency is 5.50 eV for the majority spin and 2.90 eV for the minority spin, which add in squares. In these sums the two spins have 0.13 and 0.50 states per eV and atom, with root-mean-square velocities of 10.3 and 2.74 × 10⁵ m/s. With one relaxation time, the current's spin polarisation is 56%, in favour of the majority spin.", "The remaining notes are on the crystal's structure and ground state.", "Another structure of this formula, one from the Materials Project in space group Im-3m, lies 8 meV per atom below the crystal."]}, "run_times": {"this_property": ["r²SCAN single point with band energies, 52 runs (8 atoms, 960 k-points, spin-polarised): from 26 s (bands at 444 k-points) to 65 s (bands at 320 k-points) on 16 vCPUs, summing to 31 min.", "BoltzTraP2, band interpolation and Boltzmann transport, 3 runs (8 atoms): from 38 s (16 bands, 255 irreducible k-points) to 50 s (17 bands, 1,744 irreducible k-points) on 4 vCPUs (AMD EPYC), summing to 2.1 min.", "BoltzTraP2, band interpolation and Boltzmann transport, 2 runs (8 atoms, 18 bands): 1.8 min (4,746 irreducible k-points) and 11 min (13,338 irreducible k-points) on 32 vCPUs.", "Together these used 15 vCPU-hours."]}}